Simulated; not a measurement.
{"formula": "SrCaPdAl", "space_group": "R3m", "property": "relaxed structure and formation energy", "method": {"name": "r²SCAN+rVV10", "program": "dft", "known_error": "On layered crystals in our tests, it missed measured formation enthalpies by 0.08 eV per atom and volumes by 1.9% on average. Its competing phases and elements may have used any of our builds. Put on one zero, their energies agreed within 0.13 meV per atom in nine of ten, but about one magnetic run in fifty ended in another state."}, "notes": ["A learned potential took the relaxation's first steps, and DFT finished it. No distortion of lower symmetry was looked for, except any that an order of spins or orbitals brings, so the crystal may be unstable against one.", "The hull is built from a list of measured and predicted phases of these elements, in the same method. Most of those were relaxed by a learned potential and then loosely by DFT, which in a few left the potential's cell as it was.", "In our tests the cohesive energies of 22 transition metals missed by 0.4 eV per atom on average, and a compound carries its elements' errors in proportion.", "The states at the Fermi level are averaged over about 0.1 eV.", "Our list of phases has no other structure of this formula, so none was compared."], "values": {"formation_energy_eV_per_atom": -0.465, "energy_above_hull_meV_per_atom": 88, "cohesive_energy_eV_per_atom": 3.55, "band_gap_eV": 0.0, "states_at_fermi_level_per_eV_per_atom": 0.72, "unenhanced_sommerfeld_coefficient_mJ_per_K2_per_mol_of_atoms": 1.69, "density_g_per_cm3": 3.43, "volume_Å3_per_atom": 31.6, "magnetic_order": "none", "dimensions_of_bonding": 2, "is_polar": true, "nearest_neighbours_Å": {"Pd–Al": 2.5, "Ca–Al": 3.16, "Sr–Pd": 3.34}, "neighbours": {"Sr": "3 Pd at 3.34 Å, 3 Al at 3.34 Å, 1 Ca at 4.16 Å and 6 Sr at 4.33 Å", "Ca": "3 Al at 3.16 Å and 3 Pd at 3.17 Å", "Pd": "3 Al at 2.50 Å, 3 Ca at 3.17 Å and 3 Sr at 3.34 Å", "Al": "3 Pd at 2.50 Å, 3 Ca at 3.16 Å and 3 Sr at 3.34 Å"}, "lowest_mixture_of_other_formulas": [{"formula": "CaPdAl", "space_group": "Pbcm", "share_of_atoms": 0.75, "formation_energy_eV_per_atom": -0.737, "structure_is_from": "the Materials Project"}, {"formula": "Sr", "share_of_atoms": 0.25}], "energy_above_that_mixture_meV_per_atom": 88}, "structure": {"cell": {"a": 4.327, "c": 23.382}, "sites": [["Sr", "3a", 0, 0, 0], ["Ca", "3a", 0, 0, 0.1778], ["Pd", "3a", 0, 0, 0.4278], ["Al", "3a", 0, 0, 0.7614]], "relaxed_in": "r²SCAN+rVV10", "before_relaxation": {"source": "a calculated one from the Alexandria database", "space_group": "R3m", "cell": {"a": 4.381, "c": 23.058}, "sites": [["Sr", "3a", 0, 0, 0], ["Ca", "3a", 0, 0, 0.1777], ["Pd", "3a", 0, 0, 0.4283], ["Al", "3a", 0, 0, 0.7616]]}}, "notes_on_the_results": {"notes": ["The strongest bonds, judged by their lengths, form layers, and the shortest contact between those is Sr–Ca at 4.41 Å.", "The formation energy is relative to fcc Sr (ferromagnetic in r²SCAN+rVV10, unlike the real metal; the moments lower that metal by about 8 meV per Sr atom), fcc Ca, fcc Pd (ferromagnetic in r²SCAN+rVV10, unlike the real metal; the moments lower that metal by about 10 meV per Pd atom) and fcc Al.", "No moments survive from a start with parallel spins. The first, coarse run had moments, which died in the relaxation."]}, "run_times": {"relaxation_and_ground_state": ["The learned potential PET-MAD, first guess at the structure, which DFT may not use (4 atoms): 9 s on 4 vCPUs (Intel Xeon).", "r²SCAN+rVV10 single point, 3 runs (4 atoms): from 9 s (256 k-points, light settings) to 16 s (81 k-points, spin-polarised) on 4 vCPUs (AMD EPYC), summing to 40 s.", "r²SCAN+rVV10 relaxation, 2 runs (4 atoms, 6 steps): 24 s (338 k-points, spin-polarised) and 25 s (2,025 k-points) on 16 vCPUs (AMD EPYC).", "r²SCAN+rVV10 single point with band energies (4 atoms, 392 k-points, bands at 180 k-points): 17 s on 4 vCPUs (AMD EPYC).", "Together these used 17 vCPU-minutes."]}}